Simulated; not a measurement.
{"formula": "ZnNiO(AsO4)", "space_group": "Pnma", "property": "orbital make-up of the electronic states", "method": {"name": "r²SCAN+U (U = 2.4 eV on Ni), with Löwdin's projections of the states", "program": "our DFT code", "known_error": "In our tests on eleven compounds of Cr to Ni, VASP's U, which acts on other orbitals than our DFT code's, gave the d states 1 to 9 points more of the valence edge, in one made the lowest empty state another band's, and moved the d states' centre up by up to 0.4 eV and the anion's p down by up to 0.6 in the five where those were compared, while another choice of orbitals often changes a share by 10 to 60% of itself."}, "notes": ["Our DFT code projects the states on free atoms' orbitals, made orthogonal by Löwdin's method, and our own script averages over energy, so counts and shares are approximate.", "A shell's centre is the mean energy of the middle 80% of its filled states, over all its element's atoms, and its marks are the means around their 10% and 90% points. Its count includes its share of the bonds, so a formally empty shell has one too.", "What a shell has below the lowest energy that is counted, as in the 2s bands of N, O and F, is left out, so its count can be short.", "In our tests against measurement (in arXiv:1505.05245 and arXiv:2007.11150), r²SCAN put the d states of Zn and Cd 1.6 to 3.2 eV too high.", "Energies are from the valence-band top, and states are counted down to −12 eV, or −17 for Zn 3d and As 4s. A shell may have gaps between its marks, so its centre is a mean and needn't be a level. Weight in a distant band can pull a mark far out, and the centre too.", "The U lowers the filled states of the shell that it acts on and raises the empty ones, so these figures depend on its size.", "The shares of the highest filled and the lowest empty state are means over any states that are degenerate with them. Those within 0.3 eV can differ, since a flatter band nearby can outweigh that state.", "The rest of the states lies in shells that aren't named, such as most elements' outer s, or in no orbital, as between the atoms. Most metals' empty p shells aren't projected on, so their neighbours' counts and shares take in part of that weight.", "The remaining notes are on the crystal's structure and ground state.", "In our tests on oxides, the gap in r²SCAN with a U missed measured ones by 0.5 eV on average, and was about as often too wide as too narrow.", "r²SCAN+U can choose the wrong magnetic order, or give one to a crystal that really has none."], "caution": "The crystal's structure or ground state is in some doubt; see the notes after the results.", "structure": {"cell": {"a": 7.807, "b": 5.951, "c": 8.08}, "sites": [["Zn", "4c", 0.0076, 0.25, 0.3102], ["Ni", "4a", 0, 0, 0], ["As", "4c", 0.3446, 0.25, 0.8202], ["O", "4c", 0.0028, 0.25, 0.5405], ["O", "4c", 0.1474, 0.25, 0.9057], ["O", "4c", 0.3924, 0.25, 0.4049], ["O", "8d", 0.1412, 0.5118, 0.2042]], "relaxed_in": "r²SCAN+U (U = 2.4 eV on Ni)", "starting_structure": "a calculated one from the Materials Project"}, "values": {"filled_shells": {"Zn 3d": {"electrons_per_atom": 9.9, "centre_eV": -4.63, "lower_mark_eV": -5.8, "upper_mark_eV": -2.6}, "Ni 3d": {"electrons_per_atom": 8.0, "centre_eV": -3.36, "lower_mark_eV": -5.7, "upper_mark_eV": -1.3}, "As 4s": {"electrons_per_atom": 0.5, "centre_eV": -9.42, "lower_mark_eV": -9.7, "upper_mark_eV": -6.2}, "As 4p": {"electrons_per_atom": 1.2, "centre_eV": -5.51, "lower_mark_eV": -6.8, "upper_mark_eV": -2.6}, "O 2p": {"electrons_per_atom": 5.0, "centre_eV": -3.19, "lower_mark_eV": -6.7, "upper_mark_eV": -0.9}}, "shares_within_0.3_eV_of_the_valence_band_top_percent": {"O 2p": 74, "Ni 3d": 16, "Zn 3d": 6, "the rest": 3}, "shares_within_0.3_eV_of_the_conduction_band_bottom_percent": {"O 2p": 53, "Ni 3d": 37, "As 4p": 2, "As 4s": 1, "the rest": 7}, "shares_of_the_highest_filled_state_percent": {"O 2p": 73, "Ni 3d": 25, "the rest": 1}, "shares_of_the_lowest_empty_state_percent": {"O 2p": 48, "Ni 3d": 40, "As 4p": 2, "As 4s": 1, "the rest": 8}, "other_spins_edge_below_the_valence_band_top_eV": 0.24, "other_spins_edge_above_the_conduction_band_bottom_eV": 1.98, "top_and_bottom_have_opposite_spins": false}, "ground_state": {"method": "r²SCAN+U", "program": "our DFT code", "energy_above_hull_meV_per_atom": 77, "magnetic_order": "ferromagnetic"}, "notes_on_the_results": {"notes": ["The remaining notes are on the crystal's structure and ground state.", "The crystal's relaxation began in space group P2_12_12_1 with 32 atoms in the primitive cell, and ended within 0.03 Å of the higher symmetry of space group Pnma.", "The gap depends on the magnetic order: on the k-points of the final runs in r²SCAN+U, an order with opposed spins at +2.0 meV per Ni has a gap about 0.5 eV wider than the given order's.", "The electrons with a U may settle in several states, and this is the lowest that a search found in this cell."]}, "run_times": {"this_property": ["Our DFT code, r²SCAN+U single point with density of states (32 atoms, 80 k-points, 490-point k-mesh for the density of states, spin-polarised): 3.6 min on 16 vCPUs (Intel Xeon)."]}}